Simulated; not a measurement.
{"formula": "Rb2(C6HO4Cl2)2(C6H2O4Cl2)·6H2O", "space_group": "P-1", "property": "point defect", "of": {"defect": "Cl vacancy", "site": ["Cl", "2i", 0.1192, 0.6162, 0.1529]}, "method": {"name": "r²SCAN+rVV10 supercell at one k-point, searched from several starting structures in PBEsol, corrected for its size, and set against HSE06's band edges", "program": "VASP 6.6.1, with our DFT code for the band edges and the permittivity, and pydefect 0.10.1 for the correction", "known_error": "Seven anion vacancies' levels were 0.6 eV from measured ones on average; formation energies were 0.5 eV off for Schottky and Frenkel pairs, nearly all in halides, and a like calculation of neutral oxygen vacancies was 0.8 eV off."}, "notes": ["Charges from +3 to −1 were calculated, in a supercell of 120 atoms whose images lie 9.4 Å apart. There, at one mean-value k-point, away from Γ, VASP relaxed eleven defect structures with PBEsol, and then, with r²SCAN+rVV10, the best at each charge that the defect held. A relaxation stops, often at its first step in the second functional, once it is predicted to gain under 4 meV more in the first or 8 meV in the second, and that gain is counted. One that runs out of steps may have up to 50 meV left. The size correction (after Kumagai and Oba) uses a static permittivity of 5.1 to 8.7 by axis.", "Only the nearest neighbours are listed, so longer bonds may be left out.", "The remaining notes are on the crystal's structure and ground state.", "The gap in r²SCAN+rVV10 is typically 20 to 30% too narrow, by our tests."], "caution": "Some of these results are doubtful; see the notes after them.", "values": {"host_band_gap_eV": 2.03, "stable_charges": [1, 0], "further_charges_may_be_stable": true, "transition_levels": [{"charges": "+1/0", "above_valence_band_eV": null, "below_conduction_band_eV": null}], "formation_energy_with_fermi_level_at_valence_band_top_eV": {"+1": -0.45, "0": null}, "formation_energy_with_fermi_level_in_mid_gap_eV": 0.57, "growth_for_these_energies": {"chemical_potentials_from_elements_at_0_K_eV": {"Cl": -0.96}, "in_equilibrium_with": ["the phases into which the crystal would decompose, in its place", "elemental C", "solid CO₂ from the Materials Project", "solid (H₃O)Cl from the Materials Project", "solid (H₃O)Cl·2H₂O from the Materials Project"]}}, "structure": {"cell": {"a": 9.085, "b": 9.1, "c": 9.418, "alpha": 93.26, "beta": 97.67, "gamma": 117.9}, "sites": [["Rb", "2i", 0.1701, 0.2611, 0.0512], ["H", "2i", -0.0067, 0.3363, 0.5475], ["H", "2i", 0.0455, 0.9397, 0.7001], ["H", "2i", 0.0871, 0.2219, 0.4119], ["H", "2i", 0.162, 0.4857, 0.5195], ["H", "2i", 0.144, 0.0445, 0.3989], ["H", "2i", 0.2314, 0.4001, 0.7164], ["H", "2i", 0.3674, 0.5553, 0.8281], ["H", "2i", 0.433, 0.3697, 0.804], ["C", "2i", 0.3122, 0.7909, 0.1621], ["C", "2i", 0.312, 0.9444, 0.1365], ["C", "2i", 0.3334, 0.9862, 0.4679], ["C", "2i", 0.3564, 0.8362, 0.4933], ["C", "2i", 0.3688, 0.9141, 0.8174], ["C", "2i", 0.3713, 0.0689, 0.804], ["C", "2i", 0.4578, 0.7773, 0.1804], ["C", "2i", 0.4743, 0.1406, 0.4757], ["C", "2i", 0.4843, 0.1021, 0.1468], ["O", "2i", 0.0765, 0.1343, 0.3374], ["O", "2i", 0.1125, 0.3716, 0.5447], ["O", "2i", 0.1769, 0.952, 0.4414], ["O", "2i", 0.1826, 0.9565, 0.1061], ["O", "2i", 0.2282, 0.6986, 0.4847], ["O", "2i", 0.2446, 0.0901, 0.7807], ["O", "2i", 0.3087, 0.432, 0.8102], ["O", "2i", 0.4521, 0.6328, 0.1877], ["O", "2i", 0.4818, 0.2336, 0.1216], ["Cl", "2i", 0.1192, 0.6162, 0.1529], ["Cl", "2i", 0.1755, 0.7351, 0.7981], ["Cl", "2i", 0.4555, 0.3169, 0.4522]], "relaxed_in": "r²SCAN+rVV10", "starting_structure": "a measured one from the Crystallography Open Database"}, "ground_state": {"method": "r²SCAN+rVV10", "program": "our DFT code", "energy_above_hull_meV_per_atom": 216, "magnetic_order": "none"}, "notes_on_the_results": {"notes": ["Aligned by the mean electrostatic potential, HSE06's valence-band top lies 0.35 eV below r²SCAN+rVV10's, and its conduction-band bottom 0.27 eV above r²SCAN+rVV10's, whose gap is 1.41 eV with the supercell's settings. Unless it is said below, a deep level stays put while those edges move, so its depth changes by that edge's shift.", "The level (+1/0) isn't settled: at a charge of 0, the search for a trapped electron found only one that has at most a quarter of its orbital on any one atom, and whose depth this method can't give. Such a carrier can still be a small polaron that one atom shares with its neighbours. By r²SCAN or r²SCAN+rVV10, with the self-interaction taken out, most that we examined had over two thirds of their orbital on seven atoms. It isn't known whether the defect can turn negative.", "At a charge of +1, one O atom nearby moves 1.9 Å towards the site, and then has 1 C at 1.16 Å, and two C have formed a bond of 1.51 Å.", "By these energies the crystal can't form from Cl₂, H₂ and O₂ at 1000 K and 1 bar (−1.20 eV for Cl, −0.71 eV for H and −1.10 eV for O), so, of the growths that its competing phases allow, the one that needs the least of those gases is taken, whether or not it is the best. These energies put the crystal 216 meV per atom above its competing phases of other formulas, so it is taken as level with them, which narrows the chemical potentials' range or fixes them.", "It didn't settle on every site, so a lower one may have been missed.", "These further numbers aren't settled. A state at a charge of 0 isn't counted, since some of the charge is in a band. If it is counted, then by r²SCAN+rVV10's own states, at +1, 0 and −1, (+1/0) lies 0.22 eV below the conduction-band bottom. A carrier in a wide orbital is counted from its band edge there, and moves with it from r²SCAN to HSE06. The energy of an electron in a wide orbital depends on the cell. At its one k-point, the perfect crystal's lowest empty level lies 0.00 eV above the conduction-band bottom. At a charge of 0 the search for a trapped electron found one that is bound by 1.00 eV, but only 17% of it lies on its leading atom. The distortion that traps the electron costs 0.48 eV, so that its light would peak at 0.55 eV.", "These numbers aren't settled, and are only for information. With the Fermi level at the valence-band top, the formation energy came out at 1.33 eV or less at a charge of 0. A bound isn't a run's energy, but that of the next charge with a weakly bound carrier added.", "With the Fermi level at the valence-band top, the formation energy is 4.23 eV at a charge of −1. By these runs that charge is never stable, and in a larger cell the defect may not keep it.", "With the Fermi level less than 0.45 eV above the valence-band top its energy is below zero, so it would form until it had pushed the Fermi level back. No growth is in equilibrium with so unstable a crystal. Its own atoms' chemical potentials are on average 0.22 eV higher than those that are used, and one element's may be many times that, which would shift the formation energies, but not the levels.", "The remaining notes are on the crystal's structure and ground state.", "Its volume ends 7% smaller than in the measured structure from which it began.", "The crystal's strongest bonds, judged by their lengths, formed layers before its relaxation, and now form a three-dimensional network."]}, "run_times": {"this_property": ["Our DFT code, r²SCAN single point, 2 runs (60 atoms): 12 s (18 k-points) and 28 s (60 k-points) on 16 vCPUs (AMD EPYC).", "Our DFT code, r²SCAN single point with band energies, 3 runs (60 atoms): from 18 s (18 k-points, bands at 22 k-points) to 38 s (18 k-points, bands at 96 k-points) on 16 vCPUs, summing to 77 s.", "Our DFT code, HSE06 single point with band energies (60 atoms, 18 k-points, bands at 1 k-point): 6.0 min on 32 vCPUs (AMD EPYC).", "Our DFT code, r²SCAN DFPT Γ-point phonons, permittivity and Born charges with their ground state (60 atoms, 48 k-points, further k-points of its own for the field's response): 13 min on 16 vCPUs (AMD EPYC).", "pydefect, finite-size charge corrections, 22 runs: 2 to 4 s each on 4 vCPUs (AMD EPYC), summing to 66 s.", "Its runs, timed or not, include those on the perfect crystal, and any on an element, but not those behind its hull of competing phases."]}}